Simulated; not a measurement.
{"formula": "SrCuScSe3", "space_group": "P2_1/m", "property": "electronic permittivity and Born charges", "method": {"name": "HSE06 perturbation theory, with the ions held, on the structure from r²SCAN", "program": "dft", "known_error": "In our tests of HSE06 on 19 crystals without moments, the electronic permittivity was typically 2% from the measured one, and at worst 35% too low."}, "notes": ["The indices and the reflectance, at normal incidence, hold well below the gap and above the vibrations, and the polarisability is by Clausius and Mossotti's relation. A single permittivity is a mean over directions, and the single index and the reflectance follow from the mean electronic permittivity. The principal indices are listed lowest first, and the birefringence is their spread.", "Tensors have x along a and y in the plane of a and b, and a Born tensor is that of the atom at its site's listed position, with a row for each direction of the field. An element's sites are numbered in the structure's order.", "The structure's stability wasn't tested in HSE06.", "The remaining notes are on the crystal's structure and ground state.", "r²SCAN puts Cu's and Ag's filled d levels too high, so such a compound's gap is typically 0.6 to 1.1 eV too narrow, and can close."], "caution": "Some of these results are doubtful; see the notes after them.", "values": {"electronic_permittivity": 6.65, "refractive_index": 2.58, "principal_refractive_indices": [2.405, 2.643, 2.678], "birefringence": 0.274, "reflectance_below_the_gap": 0.195, "electronic_polarisability_Å3_per_formula_unit": 22.0, "electronic_permittivity_tensor": [[6.15, 0, 0.62], [0, 6.99, 0], [0.62, 0, 6.8]], "born_charges_e": [{"site": "Sr", "mean": 2.81, "tensor": [[3.05, 0, -0.61], [0, 2.53, 0], [-0.58, 0, 2.87]]}, {"site": "Cu", "mean": 0.56, "tensor": [[0.54, 0, 0.02], [0, 0.73, 0], [0.23, 0, 0.41]]}, {"site": "Sc", "mean": 3.63, "tensor": [[2.78, 0, 1.23], [0, 4.36, 0], [0.95, 0, 3.76]]}, {"site": "Se1", "mean": -2.35, "tensor": [[-2.34, 0, -0.07], [0, -2.8, 0], [-0.11, 0, -1.9]]}, {"site": "Se2", "mean": -2.52, "tensor": [[-2.61, 0, -0.22], [0, -2.88, 0], [-0.26, 0, -2.08]]}, {"site": "Se3", "mean": -2.14, "tensor": [[-1.43, 0, -0.34], [0, -1.94, 0], [-0.22, 0, -3.06]]}]}, "structure": {"cell": {"a": 8.25, "b": 3.975, "c": 8.936, "beta": 105.5}, "sites": [["Sr", "2e", 0.1986, 0.25, 0.2465], ["Cu", "2e", 0.0796, 0.25, 0.5853], ["Sc", "2e", 0.676, 0.25, 0.1618], ["Se", "2e", 0.1067, 0.25, 0.8649], ["Se", "2e", 0.5533, 0.25, 0.8432], ["Se", "2e", 0.7656, 0.25, 0.4726]], "relaxed_in": "r²SCAN", "starting_structure": "a calculated one from the Open Quantum Materials Database"}, "ground_state": {"method": "r²SCAN", "program": "dft", "energy_above_hull_meV_per_atom": 6, "magnetic_order": "none"}, "notes_on_the_results": {"notes": ["Those differ slightly, which adds to the error of any difference between the runs, and can by itself fail a check.", "The field's k-mesh was a little too coarse. So HSE06's response is corrected by two thirds of the change that r²SCAN shows from that mesh to a converged one, since HSE06's electronic permittivity changed by about that share in our tests. Uncorrected, the mean electronic permittivity is 6.54.", "Where the gap without exact exchange is narrow or closed, as it is here, HSE06's electronic permittivity can be far off.", "The remaining notes are on the crystal's structure and ground state.", "The crystal lies 6 meV per atom above another structure of this formula, one from OQMD in space group Cmcm."]}, "run_times": {"this_property": ["HSE06 single point (12 atoms, 36 k-points): 35 s on 16 vCPUs (Intel Xeon).", "HSE06 DFPT permittivity and Born charges with their ground state (12 atoms, 36 k-points): 17 min on 32 vCPUs (Intel Xeon).", "r²SCAN DFPT permittivity and Born charges with their ground state (12 atoms, 36 k-points): 2.7 min on 16 vCPUs (Intel Xeon).", "r²SCAN DFPT permittivity and Born charges with their ground state (12 atoms, 144 k-points, further k-points of its own for the field's response): 3.0 min on 16 vCPUs (Intel Xeon).", "Together these used 11 vCPU-hours."]}}